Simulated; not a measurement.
{"formula": "CdInGaTe2Se2", "space_group": "C2", "property": "refractive index and optical absorption", "method": {"name": "r²SCAN+rVV10 by independent particles, moved to HSE06's gap, without excitons, local fields, phonons or spin–orbit coupling", "program": "dft", "known_error": "In our tests on 54 crystals with direct gaps over 1.2 eV, it missed the refractive index measured below the gap by 3% on average, while Abbe numbers were about a quarter too high, and absorption near the edge was often only half the measured."}, "notes": ["If p, d or f levels of Te form a band edge, spin–orbit coupling mixes them, which can shrink the spread between polarisations.", "The onsets share the error of HSE06's gap. In our tests on 150 semiconductors to which it gave 1 to 4 eV, HSE06 missed the measured gap by 0.3 eV on average, and was up to about 1 eV too narrow in ionic ones.", "The remaining notes are on the crystal's structure and ground state.", "The gap in r²SCAN+rVV10 is typically 20 to 30% too narrow, by our tests.", "With spin–orbit coupling a gap in r²SCAN+rVV10 is usually too narrow, so it needn't be nearer the real one than the gap without."], "caution": "Some of these results are doubtful; see the notes after them.", "structure": {"cell": {"a": 8.503, "b": 11.364, "c": 6.105, "beta": 133.32}, "sites": [["Cd", "2a", 0, 0, 0], ["In", "2a", 0, 0.5025, 0], ["Ga", "2b", 0, 0.2641, 0.5], ["Te", "4c", 0.2312, 0.6512, 0.4984], ["Se", "4c", 0.2373, 0.3637, 0.9841]], "relaxed_in": "r²SCAN+rVV10", "starting_structure": "a calculated one from the Open Quantum Materials Database"}, "values": {"refractive_index_at_long_wavelengths": 2.73, "electronic_permittivity": 7.47, "refractive_index_at_589_nm": 3.13, "refractive_index_at_589_nm_by_polarisation": {"along b": 3.1, "at 11° from a": 3.11, "at 33° from c": 3.19}, "birefringence_at_long_wavelengths": 0.052, "birefringence_at_589_nm": 0.085, "abbe_number": null, "onset_of_direct_absorption_at_1_per_μm_eV": 1.97, "onset_above_band_gap_eV": 0.16, "onset_of_direct_absorption_at_10_per_μm_eV": 2.79, "direct_absorption_at_589_nm_per_μm": 2.1, "efficiency_of_an_ideal_solar_cell_0.5_μm_thick_by_direct_absorption_percent": 22.4}, "ground_state": {"method": "r²SCAN+rVV10", "program": "dft", "energy_above_hull_meV_per_atom": 25, "magnetic_order": "none"}, "notes_on_the_results": {"notes": ["Every transition is moved up by 0.39 eV, which makes the least direct gap 1.80 eV, as in HSE06. That is also its band gap.", "The transition across r²SCAN+rVV10's least direct gap, at Γ, is allowed: its Kane energy 2|p|²/m is 2.89 eV, as a mean over polarisations.", "Some polarisation reaches 1 per μm at 1.83 eV, and at 2.21 eV all of them do, a spread of 0.38 eV. The first polarisation lies at 8° from a and the last along b, 90° apart.", "Up to 9 eV, the mean ε₂, smoothed by 0.1 eV, has peaks of 8.0 at 3.4 eV and 11 at 5.1 eV.", "Light of 589 nm lies above the direct gap, so the index there is the real part of a complex one, which we haven't tested and which can change fast with the wavelength. The mean index rises by 0.2810 from 656 to 486 nm, for an Abbe number of 7.6, which doesn't count, since the crystal absorbs at or near those wavelengths.", "Sunlight (AM1.5G) offers 19.5 mA/cm² above the band gap of 1.80 eV, of which a film 500 nm thick on a mirror, with no reflection at its front, absorbs 16.2. With only the radiative loss of a perfect absorber with that gap, a film's efficiency would be 22.4%.", "Spin–orbit coupling, which is left out, narrows the least direct gap by 0.18 eV, and may move the onsets by as much. The absorption at 589 nm could then be much stronger."]}, "run_times": {"this_property": ["HSE06 single point with band energies (7 atoms, 75 k-points, bands at 3 k-points): 28 s on 16 vCPUs (Intel Xeon).", "r²SCAN+rVV10 single point with independent-particle optics (7 atoms, 75 k-points, 93 bands, k·p interpolation between the k-points): 92 s on 4 vCPUs (Intel Xeon).", "r²SCAN+rVV10 single point with independent-particle optics (7 atoms, 75 k-points, 1 k-point for the optics, 12 empty bands): 61 s on 4 vCPUs (Intel Xeon).", "Together these used 18 vCPU-minutes."]}}